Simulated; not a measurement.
{"formula": "Ni3P", "space_group": "I-4", "property": "relaxed structure and ground state", "method": {"name": "OFR2", "program": "VASP 6.6.1", "in_general": "The crystal is relaxed with density functional theory in VASP, a plane-wave PAW code, using OFR2, a meta-GGA functional that takes the density's Laplacian in place of the orbitals' kinetic energy, with spin. DFT starts from a learned potential's guess (PET-MAD or PET-OMat) where that lies near the starting structure, and from the starting structure too where the guess goes far. A few collinear magnetic orders are tried wherever a moment survives, and the relaxation keeps the starting symmetry unless such an order lowers it. All this is at 0 K, for perfectly ordered crystals, without zero-point energy, spin–orbit coupling, a Hubbard U or long-range dispersion forces. VASP gives the energies, forces and stresses, and our own optimiser moves the atoms and the cell, with the stress corrected for the finite cutoff. In our tests 14 of 17 magnets with up to four atoms gave a result, for 4 to 38 core-hours each, and most larger ones hadn't after three hours on 16 CPUs. Its stress missed its energy's slope by enough to move the volumes of elemental H, Mn and Fe by 4 to 5%, and its forces on Zr were noisy by up to 0.08 eV/Å. Two elements that it doesn't take here converged in it to energies that seem too low by over 0.1 eV per atom, and a compound could do the same.", "caveats": ["In our tests this functional took one or more elements, which it isn't run on, to energies that seem too low by over 0.1 eV per atom. A compound could do the same."]}, "structure": {"cell": {"a": 8.861, "c": 4.326}, "sites": [["Ni", "8g", 0.0325, 0.1346, 0.2256], ["Ni", "8g", 0.0766, 0.6116, 0.0096], ["Ni", "8g", 0.1678, 0.7205, 0.4953], ["P", "8g", 0.0484, 0.2149, 0.7303]], "relaxed_in": "OFR2", "starting_structure": "a measured one from the Crystallography Open Database", "before_relaxation": {"space_group": "I-4", "cell": {"a": 8.95, "c": 4.385}, "sites": [["Ni", "8g", 0.031, 0.1349, 0.222], ["Ni", "8g", 0.0783, 0.6132, 0.002], ["Ni", "8g", 0.1677, 0.7201, 0.5], ["P", "8g", 0.0458, 0.2131, 0.73]]}}, "values": {"volume_Å3_per_atom": 10.62, "density_g_per_cm3": 8.1, "formation_energy_eV_per_atom": -0.42, "band_gap_eV": 0.0, "magnetic_order": "none"}, "measured": ["Measured at an unlisted temperature: a = 8.950 Å and c = 4.385 Å (Skála and Drábek, Mineralogical Magazine, 2003; COD 9011823). The relaxed volume is 3.3% smaller. In the measured cell, the relaxed fractional coordinates put every atom within 0.04 Å of its measured place."], "notes_on_the_results": {"notes": ["Relaxed Ni₃P: space group I-4, 16 atoms in the primitive cell, 10.62 Å³ per atom, 8.10 g/cm³", "Neighbours: Ni1 has 4 P (1 at 2.26, 2 at 2.30 and 1 at 2.33 Å) and 7 Ni at 2.45 to 2.62 Å. Ni2 has 2 P at 2.19 and 2.25 Å and 12 Ni at 2.40 to 2.89 Å. Ni3 has 3 P (1 at 2.19, 1 at 2.24 and 1 at 2.31 Å) and 10 Ni at 2.45 to 2.79 Å. P has 9 Ni at 2.19 to 2.33 Å.", "Formation energy: −0.420 eV per atom, from ferromagnetic fcc Ni (space group Fm-3m) and black P (space group Cmce; measured enthalpies usually start from red P or else from white P, which lies higher).", "Magnetism: no moments. No lower state came from starting with parallel or opposed spins.", "Band gap (OFR2): none, so it is a metal. The density of states at the Fermi level, averaged over about 0.1 eV, is 0.56 per eV per atom."]}, "run_times": {"this_calculation": ["VASP, OFR2 single point (16 atoms, 24 k-points, spin-polarised, light settings): 4.6 min on 4 vCPUs (AMD EPYC).", "VASP, OFR2 single point, 9 runs: from 4.0 min (16 atoms, 160 k-points, light settings) to 24 min (32 atoms, 80 k-points, spin-polarised, light settings) on 16 vCPUs, summing to 78 min.", "VASP, OFR2 single point, 2 runs (32 atoms, 96 k-points, spin-polarised, light settings): 24 to 49 min each on 32 vCPUs.", "The learned potential PET-OMat, finite-difference Hessian to precondition DFT's relaxation (16 atoms): 10 s on 4 vCPUs (AMD EPYC).", "VASP, OFR2 relaxation (16 atoms, 160 k-points, 4 steps): 11 min on 16 vCPUs (AMD EPYC).", "VASP, OFR2 single point with band energies (16 atoms, 320 k-points, bands at 101 k-points): 20 min on 16 vCPUs (AMD EPYC).", "Together these used 68 vCPU-hours."]}}